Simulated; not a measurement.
{"formula": "Sr4Bi2N", "space_group": "Cmmm", "property": "orbital make-up of the electronic states", "method": {"name": "r²SCAN+rVV10, with Löwdin's projections of the states", "program": "our DFT code", "known_error": "In our tests on 61 crystals, our DFT code and VASP agreed within 0.05 eV on a centre and 1 point on a share nine times in ten, but another choice of orbitals often changes a share by 10 to 60% of itself, and typically moves a centre by 0.1 eV, or by 0.3 for an early metal's d and 0.7 for a metal's p."}, "notes": ["Our DFT code projects the states on free atoms' orbitals, made orthogonal by Löwdin's method, and our own script averages over energy, so counts and shares are approximate.", "A shell's centre is the mean energy of the middle 80% of its filled states, over all its element's atoms, and its marks are the means around their 10% and 90% points. Its count includes its share of the bonds, so a formally empty shell has one too.", "What a shell has below the lowest energy that is counted, as in the 2s bands of N, O and F, is left out, so its count can be short.", "Energies are from the Fermi level, and states are counted down to −12 eV, or −17 for Bi 6s. A shell may have gaps between its marks, so its centre is a mean and needn't be a level. Weight in a distant band can pull a mark far out, and the centre too.", "Densities of states are of both spins, and are converged to about 5%, except beside narrow peaks and in dips. Those at the Fermi level are averaged over about 0.1 eV, so beside a steep edge they take in its tail.", "The rest of the states lies in shells that aren't named, such as most elements' outer s, or in no orbital, as between the atoms. Most metals' empty p shells aren't projected on, so their neighbours' counts and shares take in part of that weight.", "The empty d shell of Sr is projected on for the shares, and not for the counts.", "The d shell of Sr is wide enough to take in part of the neighbours' states, so its weight at the Fermi level can be too high.", "These states are calculated without spin–orbit coupling, which would split Bi 6p."], "structure": {"cell": {"a": 5.277, "b": 16.115, "c": 5.018}, "sites": [["Sr", "2a", 0, 0, 0], ["Sr", "2c", 0.5, 0, 0.5], ["Sr", "4i", 0, 0.3385, 0], ["Bi", "4j", 0, 0.1506, 0.5], ["N", "2b", 0.5, 0, 0]], "relaxed_in": "r²SCAN+rVV10", "starting_structure": "a calculated one from the Alexandria database"}, "values": {"filled_shells": {"Bi 6s": {"electrons_per_atom": 1.8, "centre_eV": -9.9, "lower_mark_eV": -10.2, "upper_mark_eV": -9.5}, "Bi 6p": {"electrons_per_atom": 4.6, "centre_eV": -1.31, "lower_mark_eV": -2.4, "upper_mark_eV": -0.3}, "N 2p": {"electrons_per_atom": 4.8, "centre_eV": -1.16, "lower_mark_eV": -2.1, "upper_mark_eV": -0.4}}, "states_at_the_fermi_level_per_eV_per_atom": 0.54, "mean_states_per_eV_per_atom_in_ranges_from_the_fermi_level": {"−1.5 to 0 eV": 1.03, "−0.3 to 0 eV": 0.7, "0 to 0.3 eV": 0.35, "0 to 1.5 eV": 0.1}, "shares_at_the_fermi_level_percent": {"Bi 6p": 59, "Sr 4d": 23, "N 2p": 13, "Bi 6s": 2, "the rest": 4}, "states_at_the_fermi_level_per_eV_per_atom_of_its_element": {"Sr 4d": 0.22, "Bi 6s": 0.029, "Bi 6p": 1.1, "N 2p": 0.5}}, "ground_state": {"method": "r²SCAN+rVV10", "program": "our DFT code", "energy_above_hull_meV_per_atom": 104, "magnetic_order": "none"}, "notes_on_the_results": {"notes": ["Within 1.5 eV of the Fermi level the density of states, per eV and atom and averaged over about 0.1 eV, is highest (1.51) at −1.20 eV. It stays above half of that from −1.68 to −0.38 eV, which reaches beyond those 1.5 eV. Unaveraged, it is under 0.002, as in a gap or a very light band, from about +0.68 to +1.08 eV."]}, "run_times": {"this_property": ["Our DFT code, r²SCAN+rVV10 single point with density of states, 2 runs (7 atoms, 7×7×7 k-mesh, 13×13×13 k-mesh for the density of states): 31 to 46 s each on 16 vCPUs (Intel Xeon).", "Of these, the runs added for the analysis of the shells (methods run: r²SCAN+rVV10) used 12 vCPU-minutes.", "Of these, the runs added for the analysis of the Fermi level (methods run: r²SCAN+rVV10) used 8.3 vCPU-minutes.", "A calculation may also rest on runs that weren't added for it."]}}